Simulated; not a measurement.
{"formula": "MgPt2Zn3", "space_group": "P6/mmm", "property": "electric field gradients and quadrupole couplings", "method": {"name": "r²SCAN", "program": "dft", "known_error": "These runs use's own PAW data, which differ from the ground state's."}, "notes": ["The gradients are for atoms at rest. Vzz is the tensor's principal value of largest size. A coupling is the size of eQVzz/h, for the isotope's tabulated quadrupole moment Q (Stone, IAEA, INDC(NDS)-0833, 2021). A site's number counts its element's sites in the structure's order.", "Spin–orbit coupling is left out, which can move the gradients at and beside Pt. In our tests it moved some heavy elements' by next to nothing, and Bi's in Bi₂Se₃ by over half.", "We haven't compared a gradient at Pt with measurement, so the known error doesn't cover it."], "caution": "Some of these results are doubtful; see the notes after them.", "values": {"sites": {"Mg1": {"Vzz_1e21_V_per_m2": 3.04, "asymmetry": 0.0, "isotope": "25Mg", "quadrupole_coupling_size_MHz": 14.6, "highest_NQR_line_MHz": 4.39}, "Mg2": {"Vzz_1e21_V_per_m2": -0.51, "asymmetry": 0.0, "isotope": "25Mg", "quadrupole_coupling_size_MHz": 2.43, "highest_NQR_line_MHz": 0.729}, "Pt": {"Vzz_1e21_V_per_m2": -17.4, "asymmetry": 0.48, "Vzz_axis": "at right angles to c"}, "Zn1": {"Vzz_1e21_V_per_m2": 12.2, "asymmetry": 0.6, "isotope": "67Zn", "quadrupole_coupling_size_MHz": 36.1, "highest_NQR_line_MHz": 10.2}, "Zn2": {"Vzz_1e21_V_per_m2": 11.6, "asymmetry": 0.45, "isotope": "67Zn", "quadrupole_coupling_size_MHz": 34.2, "highest_NQR_line_MHz": 9.9}}}, "structure": {"cell": {"a": 9.129, "c": 4.143}, "sites": [["Mg", "1a", 0, 0, 0], ["Mg", "2d", "1/3", "2/3", 0.5], ["Pt", "6l", 0.1866, 0.3732, 0], ["Zn", "3f", 0.5, 0, 0], ["Zn", "6k", 0.2939, 0, 0.5]], "relaxed_in": "r²SCAN", "starting_structure": "a guess, made by putting other elements into a known structure and scaling its cell"}, "ground_state": {"method": "r²SCAN", "program": "dft", "energy_above_hull_meV_per_atom": 56, "magnetic_order": "none"}, "notes_on_the_results": {"notes": ["By Löwdin's projections in the DFT code, Pt's d orbitals hold 9.40 electrons, and dxy + dx²−y² − (dxz + dyz)/2 − dz² is +0.07, with z along the axis of Vzz. These counts move charge from anions to cations, so they compare only between sites with like neighbours, and to about 0.03 electron. A positive imbalance makes Vzz more positive, but uneven p orbitals, which aren't counted, often outweigh it.", "The gradient at Pt is what is left of large parts that cancel.", "At Mg1, Mg2, Zn1 and Zn2, a coarser mesh of k-points may change the gradient by up to a quarter, or by 0.04 × 10²¹ V/m² where it is small."]}, "run_times": {"this_property": ["r²SCAN single point with electric field gradients (18 atoms, 735 k-points): 2.7 min on 4 vCPUs (Intel Xeon).", "r²SCAN single point with electric field gradients on a coarser k-mesh as a check (18 atoms, 432 k-points): 41 s on 4 vCPUs (Intel Xeon).", "r²SCAN single point (18 atoms, 432 k-points): 39 s on 16 vCPUs (Intel Xeon).", "Together these used 24 vCPU-minutes."]}}